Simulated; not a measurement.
{"formula": "PbSe", "space_group": "Fm-3m", "property": "the elastic constants, and the bulk, shear and Young's moduli", "method": {"name": "small strains, starting from the crystal as relaxed in AM05", "program": "VASP 6.6.1", "run_in": "AM05", "as_run": ["VASP strained the relaxed crystal, in AM05."], "in_general": "The cell is strained slightly along each independent direction, its atoms are relaxed, and the elastic constants are read from the stresses, in the ground state's own method and magnetic order. The moduli are Hill's means for a dense polycrystal at 0 K. They say how a perfect crystal gives at first, and nothing of when it yields or breaks. Our DFT code, VASP or ABINIT gives the forces and stresses, and our own scripts fit the constants to them. Outside our DFT code they also relax the atoms, and they correct VASP's stress for its cutoff."}, "notes": ["VASP strained the relaxed crystal, in AM05."], "caution": "Some of these results are doubtful; see the notes after them.", "structure": {"cell": {"a": 6.116}, "sites": [["Pb", "4a", 0, 0, 0], ["Se", "4b", 0.5, 0.5, 0.5]], "relaxed_in": "AM05", "starting_structure": "a measured one from the Crystallography Open Database"}, "values": {"bulk_modulus_in_GPa": 52, "shear_modulus_in_GPa": 30, "Young's_modulus_in_GPa": 75}, "notes_on_the_results": {"notes": ["Elastic constants in GPa (atoms relaxed under strains of about 1%): C₁₁ = 132, C₁₂ = 11.5, C₄₄ = 17.8.", "A polycrystal, by Hill's mean: bulk modulus 51.6 GPa, shear modulus 29.8 GPa, Young's modulus 74.9 GPa, Poisson's ratio 0.26. The crystal is so anisotropic that the mean is only a rough guide, since Reuss's and Voigt's bounds put the shear modulus between 24.8 and 34.8 GPa."]}, "run_times": {"this_calculation": ["The learned potential PET-OMat, finite-difference Hessian to precondition DFT's relaxation, 2 runs (2 atoms): 1 s each on 4 vCPUs (AMD EPYC).", "VASP, AM05 relaxation in a fixed cell for the elastic constants, 2 runs (2 atoms, 1,024 k-points, 1 step): 19 to 26 s each on 16 vCPUs (AMD EPYC).", "Together these used 12 vCPU-minutes."]}}